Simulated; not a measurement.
{"what": "The least recoil energy that knocks Hf off a surface, as in sputtering and in the ion step of plasma atomic layer etching", "surface": "bare amorphous HfO₂", "kick": "It's given to the Hf atom, along the outward normal.", "series": "Other records change the material, its ending, the modifier, its coverage, the kicked atoms or the angle.", "method": "Born–Oppenheimer molecular dynamics in plane-wave PAW DFT, with r²SCAN in VASP, a cutoff of 400 eV and no dipole correction. It has Γ alone, Gaussian smearing of 0.08 eV, whose free energy it follows, and the PAW files H, Hf_pv and O.", "search": "The kicked atoms are given one common velocity, and the rest start still, at 0 K. Velocity Verlet moves them on VASP's forces, with no thermostat and a time step that keeps each move under about 0.1 Å. As bonds stretch, the electrons are solved again from spin-polarised starts, and a lower state is taken. A trial near the threshold then goes back to about where that state became the lower. The energy that it still gains is added to the outward motion of the kicked atoms and their ligands. A trial ends once the leading atom has turned back, or has come clear, with whatever it carries, by 2.5 Å more than the covalent radii's sum and at least 4 Å, or by 0.8 Å less once it's over the whole slab and pulled by under 0.2 eV/Å. One that does neither in 1.6 ps or 700 steps, or that nears the slab's next image, counts as not leaving. One that is clear counts as leaving if it has energy to spare. That is its kinetic energy along the normal, less the binding that remains and the numerical drift of the total energy, of which a hot molecule, or one with atoms that weren't kicked, is charged only its rise's share. The binding comes from the slab and the fragment calculated apart, each neutral and as it stands. Kicks are tried until one that takes it off and one that doesn't lie within 6%. That assumes that a stronger kick never does less, which can fail where the atom runs into others or can take them with it. Where that seemed likely, a weaker kick was tried too.", "limits": "This is one site and one direction, and counts only the first flight. What leaves is taken to be neutral, and the electrons stay in their lowest state that was found. Their total spin is free to change, which a real flight may be too quick for, and would then cost more. There are no vibrations, which would spread the threshold, and no spin–orbit coupling, which would lower it for a heavy open-shell atom. It isn't the ion energy at which sputtering begins, since an ion passes on only part of its energy, and that has to be turned outwards.", "check_against_measurements": "Three thresholds in r²SCAN were checked against electron-beam damage. A threshold's largest part is the energy to free an atom, which was checked by 24 elements' cohesive energies, without zero-point or spin–orbit terms. In r²SCAN those are a mean of 0.36 eV (6%) off, and the differences between elements 0.51 eV (25%), of which 94% have the right sign. The three thresholds meet the marks that were set beforehand, and those differences miss theirs, of 20%. Neither check has a surface of this sort, so it's unchecked.", "slab": "Hf₂₈H₆O₅₉, over 119 Å². The slab was cut from a glass that the learned potential PET-MAD-S 1.6 quenched from the melt, and that r²SCAN+rVV10 relaxed to zero stress. Its lower part is held, and carries three split water molecules. That potential placed the water, and annealed the slab, and r²SCAN+rVV10 then chose among several forms. This is one patch of 1.2 nm² of one glass, whose sites differ from each other and from other patches'. Its lattice is r²SCAN+rVV10's, from our DFT code. Its free atoms were relaxed in r²SCAN in VASP, to a largest force of 0.04 eV/Å.", "threshold_in_r²SCAN": {"eV": 21.3, "between_eV": [20.87, 22.02], "found": "where the spare energy vanishes, by interpolation", "the_Hf_leaves_just_above_it_as": "HfO₂"}, "the_kicked_atoms": {"about": "In r²SCAN, before the kick. Bonds are judged by distance, up to 1.25 times the covalent radii's sum, but none is counted between a compound's cations, and only one for an H on a non-metal. Bader's charges scatter by about 0.1 e between like atoms.", "kicked_mass_Da": 178.5, "depth_of_the_Hf_under_the_highest_atom_Å": 0.82, "bonds_to_the_rest_Å": {"Hf–O": [1.98, 2.0, 2.0, 2.03, 2.25, 2.85]}, "Bader_charges_e": {"the_kicked_Hf": 2.56, "mean_of_the_atoms_that_hold_it": {"O": -1.26}}, "the_slab's_gap_on_these_k_points_eV": 4.3}, "frozen_removal_energy": {"about": "The energy to take the kicked atoms far away with every atom frozen, theirs and the slab's, as single points on the r²SCAN structure. The slab and the free atoms are each neutral, and each the lowest that a few starting spins led to. The other methods start from r²SCAN's electronic states, and only rVV10 has long-range dispersion. Nothing relaxes, so it's more than a desorption energy.", "eV": {"r²SCAN": 24.05, "r²SCAN+rVV10": 24.32, "PBEsol": 24.43, "RPBE": 22.07, "HSE06": 23.98}, "the_methods": "agree that it costs energy", "spread_eV": 2.36, "spread_%_of_r²SCAN's": 9.8, "moments_in_r²SCAN_μB": {"free Hf": 2, "the slab that is left": 4.0}}, "trials_in_r²SCAN": [{"kick_eV": 19.78, "outcome": "the Hf turned back, while still moving fast sideways", "after_fs": 370, "steps_calculated": 164, "highest_rise_Å": 4.35, "drift_of_the_total_energy_%_of_the_kick": 4.1}, {"kick_eV": 20.87, "outcome": "HfO₂ comes clear, but would fall back", "after_fs": 281, "steps_calculated": 136, "highest_rise_Å": 4.92, "binding_that_remains_eV": 0.14, "spare_eV": -0.18, "drift_of_the_total_energy_%_of_the_kick": 3.5}, {"kick_eV": 22.02, "outcome": "HfO₂ leaves", "after_fs": 265, "steps_calculated": 133, "highest_rise_Å": 5.32, "binding_that_remains_eV": 0.17, "spare_eV": 0.32, "drift_of_the_total_energy_%_of_the_kick": 3.1}, {"kick_eV": 23.23, "outcome": "HfO₂ leaves", "after_fs": 238, "steps_calculated": 128, "highest_rise_Å": 5.39, "spare_eV": 0.85, "drift_of_the_total_energy_%_of_the_kick": 3.0}, {"kick_eV": 24.51, "outcome": "HfO₂ leaves", "after_fs": 211, "steps_calculated": 121, "highest_rise_Å": 5.32, "kinetic_energy_along_the_normal_eV": 2.21, "binding_that_remains_eV": 0.27, "spare_eV": 1.64, "drift_of_the_total_energy_%_of_the_kick": 2.5}, {"kick_eV": 33.97, "outcome": "HfO₂ leaves", "after_fs": 133, "steps_calculated": 89, "highest_rise_Å": 5.22, "kinetic_energy_along_the_normal_eV": 10.58, "binding_that_remains_eV": 0.23, "spare_eV": 10.16, "gained_by_changes_of_spin_state_eV": 0.02, "drift_of_the_total_energy_%_of_the_kick": 0.9}], "the_slowest_flight_that_left": {"about": "In r²SCAN, after the kick of 22.02 eV. The rise, the kinetic energy and the pull are along the normal, for the centre of mass of the kicked atoms with any ligands that hung on them, less any that have broken away. Their moment is that within the PAW spheres, which hold only part of it.", "columns": ["fs", "rise_Å", "kinetic_energy_eV", "the_cell's_potential_energy_eV", "pull_back_eV_per_Å", "moment_μB"], "rows": [[10.49, 0.5, 20.34, 1.6, 5.01, 0.0], [22.34, 1.04, 17.55, 3.72, 5.26, 0.0], [35.16, 1.58, 14.69, 5.24, 5.26, 0.0], [46.78, 2.02, 12.56, 7.48, 4.45, 0.0], [62.27, 2.55, 8.8, 11.04, 10.34, 0.0], [80.86, 3.02, 3.87, 13.42, 7.81, 0.0], [109.9, 3.5, 1.59, 15.35, 3.28, 0.0], [154.8, 4.0, 1.34, 15.41, -3.21, 0.0], [195.42, 4.5, 1.45, 16.56, -1.97, 0.0], [237.25, 5.01, 1.24, 16.56, -1.87, 0.0]], "hardest_pull_eV_per_Å": 11.19, "at_a_rise_of_Å": 2.72, "as_HfO₂_comes_clear": {"angle_from_the_normal_deg": 45, "kinetic_energy_of_its_sideways_motion_eV": 0.77, "kinetic_energy_of_its_rotation_and_vibration_eV": 1.3, "kinetic_energy_of_the_slab_eV": 4.07, "largest_move_of_an_atom_of_the_slab_Å": 1.0}}, "least_energy_of_a_particle_that_could_give_the_kick": {"about": "By the kinematics of one elastic head-on collision, from the r²SCAN threshold. They hold only for one direct hit from behind the atom, as by an electron that has crossed a thin foil, and aren't thresholds for a plasma's ions.", "an_ion_eV": {"He": 248.0, "Ne": 58.3, "Ar": 35.6, "Kr": 24.5, "Xe": 21.8}, "an_electron_keV": 914.0}, "tests_of_the_method": {"The frozen removal energy in r²SCAN on a shifted 2×2 mesh": {"eV": 24.06, "difference_eV": 0.01, "difference_%": 0.0}, "The frozen removal energy in r²SCAN with harder or semicore PAW files at 600 eV": {"eV": 23.85, "difference_eV": -0.2, "difference_%": -0.8}}, "structure": {"about": "In Å, with atoms counted from 0.", "cell": [[11.045, 0.0, 0.0], [-0.301, 10.819, 0.0], [0.0, 0.0, 25.1]], "symbols": ["O", "O", "O", "Hf", "Hf", "O", "O", "O", "Hf", "O", "Hf", "Hf", "O", "O", "O", "O", "O", "Hf", "O", "Hf", "Hf", "O", "O", "Hf", "O", "O", "O", "O", "O", "Hf", "O", "O", "Hf", "O", "Hf", "Hf", "O", "Hf", "O", "O", "O", "O", "O", "O", "O", "O", "Hf", "Hf", "Hf", "O", "O", "Hf", "O", "O", "Hf", "O", "O", "O", "O", "Hf", "O", "Hf", "O", "Hf", "O", "O", "O", "O", "Hf", "O", "Hf", "O", "Hf", "Hf", "O", "O", "O", "O", "Hf", "O", "O", "O", "O", "Hf", "O", "H", "H", "O", "H", "H", "O", "H", "H"], "positions": [[4.261, 1.958, 4.916], [9.528, 8.735, 4.066], [10.165, 4.413, 4.75], [1.026, 4.792, 4.981], [-0.088, 9.996, 4.558], [4.146, 7.474, 2.655], [6.901, 8.256, 4.61], [1.971, 3.436, 3.627], [3.057, 7.979, 4.209], [5.046, 4.194, 6.951], [2.333, 1.742, 4.914], [5.618, 2.347, 6.356], [9.872, 0.572, 5.287], [7.57, 2.533, 5.751], [1.544, 9.102, 3.87], [0.983, 5.385, 6.872], [2.018, 6.307, 4.3], [8.725, 8.243, 5.782], [9.403, 6.454, 6.39], [8.717, 4.309, 6.109], [5.617, 9.168, 6.042], [10.53, 9.066, 6.431], [4.153, 6.135, 8.337], [3.988, 3.956, 8.719], [4.279, 2.08, 8.061], [5.564, 0.263, 6.567], [1.72, 0.124, 5.932], [3.958, 7.954, 6.117], [6.887, 7.56, 6.973], [8.797, 1.012, 6.78], [7.66, 9.826, 6.836], [9.74, 2.813, 7.216], [-0.152, 6.857, 7.828], [7.726, 4.499, 7.956], [0.732, 10.249, 7.7], [0.517, 3.438, 7.92], [1.548, 3.061, 6.13], [6.206, 5.764, 7.69], [1.466, 8.172, 7.661], [9.428, 8.085, 8.851], [9.953, 0.189, 8.285], [10.309, 5.052, 8.597], [6.846, 1.814, 8.203], [5.725, 4.431, 9.626], [5.192, 9.052, 8.168], [2.834, 10.185, 8.486], [5.104, 0.276, 8.621], [3.387, 7.977, 8.179], [7.377, 8.719, 8.748], [0.986, 1.496, 8.378], [3.762, 2.984, 10.555], [7.399, 3.091, 9.653], [-0.08, 3.122, 10.171], [0.493, 6.809, 9.892], [5.033, 4.179, 11.792], [6.765, 6.893, 9.406], [0.487, 9.919, 9.775], [4.431, 0.322, 10.496], [6.651, 10.425, 9.583], [10.745, 1.034, 10.022], [8.349, 4.686, 10.694], [10.314, 5.108, 10.573], [8.743, 1.648, 10.399], [2.342, 10.195, 10.899], [2.014, 4.15, 9.164], [6.264, 2.487, 11.195], [7.927, 8.66, 10.936], [3.036, 8.138, 10.255], [10.242, 8.567, 10.798], [6.238, 5.709, 12.332], [7.541, 6.518, 11.193], [4.489, 2.846, 13.132], [7.645, 10.766, 11.262], [4.928, 1.073, 12.316], [1.539, 1.284, 11.114], [9.677, 10.437, 11.431], [6.64, 0.141, 12.674], [0.854, 4.959, 11.808], [1.889, 3.319, 11.031], [9.548, 6.765, 11.59], [3.351, 5.323, 11.563], [3.11, 10.625, 12.652], [0.979, 8.434, 11.927], [1.96, 6.804, 11.282], [6.962, 5.309, 5.578], [6.879, 6.044, 4.958], [6.892, 8.544, 3.691], [1.034, 0.885, 3.479], [0.503, 1.544, 3.021], [2.618, 3.776, 3.006], [4.565, 9.685, 4.312], [4.377, 10.627, 4.22], [3.936, 6.808, 2.0]], "held_atoms": [0, 1, 2, 3, 4, 5, 6, 7, 8, 9, 10, 11, 12, 13, 14, 15, 16, 17, 18, 19, 20, 21, 24, 25, 26, 27, 28, 29, 30, 31, 32, 33, 34, 35, 36, 37, 38, 42, 44, 47, 84, 85, 86, 87, 88, 89, 90, 91, 92], "kicked_atoms": [73], "direction_of_the_kick": [0, 0, 1], "moves_of_over_0.2_Å_by_the_end_of_the_trial_at_22.02_eV": {"O 40": [-0.28, 0.17, 0.24], "O 45": [-0.2, -0.02, -0.09], "Hf 54": [0.19, -0.2, -0.21], "O 56": [-0.18, -0.09, -0.08], "O 57": [-0.2, -0.35, -0.01], "O 62": [0.22, 0.47, 0.19], "Hf 63": [-0.16, -0.17, -0.33], "O 64": [0.06, -0.28, -0.1], "O 65": [0.1, -0.25, -0.12], "O 66": [-0.09, -0.31, 0.09], "Hf 68": [-0.33, 0.01, 0.12], "O 69": [-0.1, -0.23, 0.05], "O 71": [0.44, -0.83, 3.68], "Hf 72": [-0.19, 0.5, 0.3], "Hf 73": [1.26, -0.14, 5.32], "O 75": [-0.19, 0.07, -0.15], "O 76": [0.68, 0.24, 0.69], "O 80": [0.05, -0.18, -0.33], "O 81": [4.1, 2.15, 4.39]}}, "run_times": ["r²SCAN relaxation in VASP (93 atoms): 568 s on 16 vCPUs (AMD EPYC).", "single point in VASP (r²SCAN), 11 runs (90 to 93 atoms): 109 to 2,677 s each on 16 vCPUs (AMD EPYC, Intel Xeon).", "single points of a free atom or molecule in VASP, in several spin states (r²SCAN), 7 runs (1 to 3 atoms): 75 to 1,190 s each on 16 vCPUs (AMD EPYC, Intel Xeon).", "a leg of a r²SCAN trajectory in VASP, 28 runs (93 atoms): 329 to 5,091 s each on 16 vCPUs (AMD EPYC, Intel Xeon).", "single points in VASP (r²SCAN, r²SCAN+rVV10, PBEsol, RPBE), 2 runs (92 to 93 atoms): 222 to 767 s each on 16 vCPUs (AMD EPYC).", "single points of a free atom or molecule in VASP, in several spin states (r²SCAN, r²SCAN+rVV10, PBEsol, RPBE) (1 atoms): 642 s on 16 vCPUs (AMD EPYC).", "r²SCAN single point in VASP, with Bader's charges by critic2 (93 atoms): 232 s on 16 vCPUs (AMD EPYC).", "single points in VASP (r²SCAN, HSE06), 2 runs (92 to 93 atoms): 943 to 3,308 s each on 16 vCPUs (AMD EPYC).", "single points of a free atom or molecule in VASP, in several spin states (r²SCAN, HSE06) (1 atoms): 798 s on 16 vCPUs (Intel Xeon)."]}